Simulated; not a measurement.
{"formula": "Mo(S2O5)(SO4)", "space_group": "Cc", "property": "effective masses", "method": {"name": "r²SCAN+U without spin–orbit coupling or phonons, as the bare bands' conductivity masses, averaged over each edge's carriers at 300 K", "program": "The DFT code and BoltzTraP2 26.3.1"}, "notes": ["A carrier's mass is the harmonic mean over directions.", "The distance to the next band is the least at one k-point, among the states within 0.1 eV of the edge.", "The moments are held in their order, which a real crystal may have lost at 300 K. Another order, even of nearly the same energy, can halve or double a heavy mass.", "These masses can depend strongly on the U, and with the same U two codes differed by a quarter in one of our tests. Real carriers in such a crystal may hop as small polarons, which are left out.", "Coordinates of k are in the reciprocal axes of the conventional cell.", "The remaining notes are on the crystal's structure and ground state.", "The gap in r²SCAN+U may be too narrow, but a U on Mo or W can also open a gap in a crystal that is really a metal.", "r²SCAN+U can choose the wrong magnetic order, or give one to a crystal that really has none."], "caution": "Some of these results are doubtful; see the notes after them.", "values": {"electron_mass_mₑ": 4.8, "electron_masses_by_direction_mₑ": {"at 9° from the normal to the bc plane": 2.1, "at 9° from c": 12, "along b": 15}, "electron_density_of_states_mass_mₑ": 5.2, "effective_density_of_conduction_states_at_300_K_per_cm3": 3e+20, "conduction_bottom_at": "Γ", "distance_to_the_next_conduction_band_of_its_spin_eV": 1.21, "hole_mass_mₑ": 11, "hole_masses_by_direction_mₑ": {"along a": 5.7, "along b": 12, "normal to the ab plane": 36}, "hole_density_of_states_mass_mₑ": 8.4, "effective_density_of_valence_states_at_300_K_per_cm3": 6.2e+20, "valence_top_at": "zone-boundary point k = (0.5, 0.5, 0)", "distance_to_the_next_valence_band_of_its_spin_eV": 0.1}, "structure": {"cell": {"a": 13.615, "b": 7.987, "c": 9.104, "beta": 128.38}, "sites": [["Mo", "4a", 0, 0.2499, 0], ["S", "4a", 0.0911, 0.0418, 0.7987], ["S", "4a", 0.251, 0.4873, 0.2447], ["S", "4a", 0.3604, 0.0115, 0.6257], ["O", "4a", 0.073, 0.0483, 0.947], ["O", "4a", 0.0791, 0.147, 0.2545], ["O", "4a", 0.1561, 0.3621, 0.0876], ["O", "4a", 0.192, 0.4173, 0.8024], ["O", "4a", 0.2385, 0.0732, 0.912], ["O", "4a", 0.3149, 0.4282, 0.6879], ["O", "4a", 0.3405, 0.3583, 0.4021], ["O", "4a", 0.4102, 0.1504, 0.2345], ["O", "4a", 0.4437, 0.0463, 0.5745]], "relaxed_in": "r²SCAN+U (U = 2.7 eV on Mo)", "starting_structure": "a calculated one from the Alexandria database"}, "ground_state": {"method": "r²SCAN+U", "program": "dft", "energy_above_hull_meV_per_atom": 66, "magnetic_order": "antiferromagnetic"}, "notes_on_the_results": {"on_the_method": {"known_error": "We have no test on magnets or on bands as narrow as its electrons' and holes', whose masses depend strongly on the functional and the U, and whose real carriers often hop as small polarons."}}, "run_times": {"this_property": ["r²SCAN+U single point with band energies, 6 runs (26 atoms, 100 k-points, spin-polarised): from 41 s (bands at 1 k-point) to 2.6 min (bands at 320 k-points) on 16 vCPUs (AMD EPYC), summing to 10 min.", "BoltzTraP2, band interpolation and Boltzmann transport (26 atoms, 10 bands, 486 irreducible k-points): 13 s on 4 vCPUs (Intel Xeon).", "Together these used 2.8 vCPU-hours."]}}